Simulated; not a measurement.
{"property": "adsorption energy", "adsorbate": "InMe3", "adsorbate_name": "trimethylindium", "adsorbate_formula": "C3H9In", "surface": "bare bixbyite In₂O₃(111)", "series": ["Adsorption of compounds of In on bare bixbyite In₂O₃(111), changing the ligands", "Adsorption of the compounds MMe3 on bare bixbyite In₂O₃(111), changing the central atom M", "Adsorption of InMe3 on bare oxides, changing the oxide", "Adsorption of InMe3 on bixbyite In₂O₃(111), changing how the surface is ended"], "definition": "The energy of the slab with one adsorbate, less those of the relaxed clean slab and the free adsorbate, so that a negative one means binding. It has no zero-point, thermal or spin–orbit term.", "method": "Plane-wave PAW DFT, with a dipole correction and Gaussian smearing of 0.01 eV, extrapolated to none. r²SCAN+rVV10 relaxed the slabs at a cutoff of 570 eV with the Γ point. rev-vdW-DF2, RPBE-D3, HSE06-D3 and ωB97M-V are self-consistent single points on those structures, at 510 eV (570 for ωB97M-V). D3 is the dftd3 library's, with zero damping for RPBE and Becke–Johnson damping for HSE06. The free adsorbate is in a box, at Γ, relaxed from a conformer that the learned potential OrbMol chose. The DFT code's cutoffs are the middle of a smooth edge, and its single points have its search for lower electronic states. The slab's runs have no spin, and that with the adsorbate was tested for a magnetic state.", "slab": "The slab was cut from the bulk crystal, with 3 trilayers, of which the lowest is held. Its back is bare and relaxed. Its cell has 72 O and 48 In, and one adsorbate on one side, which is 0.56 per nm².", "search": "The learned potential PET-MAD with D3 and another learned potential proposed poses from 240 starts and 48 further moves. DFT took a few steps in 17 trials, and went on to relax 10. The search was for the whole molecule, and didn't look for its reactions, whose products may lie much lower. Starts were put in contact, so a barrier may lie between the gas and a structure here.", "known_errors": "Against 25 measured energies of small molecules on bare MgO, TiO₂ and ZnO, r²SCAN+rVV10 passed our check. It missed them by 0.12 eV on average (20% of their mean), always binding too strongly, and changes between like cases by 0.08 eV (23%). The other methods' errors in the energies were 9% in rev-vdW-DF2, 17% in RPBE-D3, 24% in HSE06-D3 and 19% in ωB97M-V. None of those adsorbates had In, so this case counts as unchecked. In 76 adsorptions of molecules on silicon and, less often, its oxide and nitride, mostly weak ones, the mean differences from our values corrected to CCSD(T) were 8% (0.05 eV) for r²SCAN+rVV10, 10% for rev-vdW-DF2, 12% for ωB97M-V, 15% for RPBE-D3 and 17% for HSE06-D3. In 70 random cases, two searches that were at least as thorough as this one differed by over 0.05 eV in five (by up to 1.2 eV, or about 50%), and in a sixth only one of them found a minimum with the molecule whole. So a lower structure is missed in a few per cent or more. In 25 cases, 1.3 to 2 times the area moved the energy by 0.02 eV on average (1%), and 0.19 at most. In 27 cases on nine crystalline faces, a slab half as thick again moved it by 0.01 eV on average (1%) and 0.08 at most, but on rutile TiO₂(110) the thickness moved it by up to 0.3 eV (12%).", "doubts": ["Some of these results are doubtful; see the notes after them."], "adsorption_energy_eV": {"r²SCAN+rVV10": -1.64, "rev-vdW-DF2": -1.22, "RPBE-D3": -1.02, "HSE06-D3": -1.63, "ωB97M-V": -1.61}, "agreement": "The 5 functionals agree on the sign. They span 0.62 eV, or 38% of r²SCAN+rVV10's value.", "lower_product_from_another_start": {"about": "So in r²SCAN+rVV10 the whole adsorbate is at best metastable. The barrier to this wasn't calculated and may be high, and other products may lie lower.", "mesh": "This state may have a partly filled band, so it and the clean slab also had single points with a Γ-centred 3×3 mesh. Those raise its energy in r²SCAN+rVV10 by 0.89 eV (29% of the first value), and give the values here. A rise from filling a band belongs to this coverage, and would be smaller for a more dilute adsorbate.", "binding": "It is split into C2H6In (bonded to the surface's O) and CH3 (bonded to the surface's O). Within the adsorbate 1 In–C bond opened.", "energy_from_the_same_zero_eV": {"r²SCAN+rVV10": -2.16, "rev-vdW-DF2": -2.5, "RPBE-D3": -2.08, "HSE06-D3": null, "ωB97M-V": null}, "why_null": {"HSE06-D3": "It was run only on the first mesh, which is too coarse for this state.", "ωB97M-V": "This state may have a partly filled band, which a hybrid with full exchange at long range doesn't suit."}, "the_same_on_the_first_mesh_which_is_too_coarse_eV": {"r²SCAN+rVV10": -3.05, "rev-vdW-DF2": -3.4, "RPBE-D3": -2.97, "HSE06-D3": -2.92, "ωB97M-V": null}}, "log10_of_the_desorption_rate_per_s": {"about": "Only an estimate, which takes the binding energy for the barrier. Its prefactor of 1e16 per second is assumed, and could be off by two or three powers of ten. Each 0.1 eV of error in the energy is about another, and r²SCAN+rVV10 mostly binds too strongly, so the true rate is probably higher, and may lie outside the range. A reaction may come first.", "150 °C": {"r²SCAN+rVV10": -4, "range_over_the_functionals": [-4, 4]}, "300 °C": {"r²SCAN+rVV10": 2, "range_over_the_functionals": [2, 7]}}, "in_r²SCAN+rVV10": {"geometry": {"about": "A bond here is a distance within 0.4 Å of the sum of two covalent radii, or 0.3 Å with H.", "binding": "Its In is bonded to 1 O of the surface; 1 of its C is bonded to 1 In of the surface.", "bonds_to_the_surface": {"adsorbate In (which had bonds to 3 C) to surface O (which had bonds to 3 In)": {"ang": [2.19], "bond_index_ICOBI": [0.4]}, "adsorbate C (which had bonds to 3 H and 1 In) to surface In (which had bonds to 5 O)": {"ang": [2.4], "bond_index_ICOBI": [0.4]}}, "height_of_its_lowest_C_over_the_outermost_O_ang": 1.19, "its_most_changed_bonds_free_and_adsorbed_ang": {"In–C": [[2.169, 2.463], [2.169, 2.137], [2.169, 2.169]]}, "angles_free_and_adsorbed_deg": {"at its bonded In": [[119.3, 120.0, 120.7], [102.3, 103.7, 142.6]]}, "largest_move_in_the_slab_but_for_H_ang": {"In": 0.22}, "shortest_distance_to_its_periodic_images_ang": 9.0}, "parts_of_the_energy_eV": {"straining_the_slab": 0.36, "straining_the_adsorbate": 1.04, "joining_the_two_in_those_shapes": -3.04}, "rVV10's_term_within_the_whole_eV": -0.47, "bader_charges_e": {"net_on_the_adsorbate's_atoms": 0.11, "at_its_closest_bonds_before_and_after": {"adsorbate In (which had bonds to 3 C)": [1.23, 1.36], "surface O (which had bonds to 3 In)": [-1.23, -1.28], "adsorbate C (which had bonds to 3 H and 1 In)": [-0.38, -0.48], "surface In (which had bonds to 5 O)": [1.9, 1.88]}}, "dipole_of_the_free_adsorbate_debye": 0.01, "shift_of_the_vacuum_level_on_adsorption_eV": -0.3, "structure": {"about": "In Å, from the slab's nearest atom, with z along the outward normal.", "cell_ang": [[14.324, 0.0, 0.0], [-7.162, 12.405, 0.0], [0.0, 0.0, 29.0]], "adsorbate": ["In 0.54 -0.06 2.12", "C 0.55 -2.23 2.27", "H 0.70 -2.58 3.29", "H 1.36 -2.64 1.66", "H -0.40 -2.64 1.93", "C -0.17 1.70 3.09", "H -0.46 1.52 4.13", "H -1.03 2.06 2.52", "H 0.62 2.45 3.06", "C 2.91 0.44 1.67", "H 2.87 0.02 2.68", "H 3.69 -0.18 1.20", "H 3.30 1.45 1.81"], "nearest_atoms_of_the_slab": ["O 0.00 0.00 0.00", "In 1.96 0.87 -0.50", "O -1.58 2.63 0.09", "O 1.75 3.01 -0.03", "O 2.24 -1.38 -0.96", "In 0.14 -1.94 -0.89", "O 3.87 1.55 -1.19", "In 5.82 1.03 -0.48", "In 4.00 -2.50 -0.88", "O 5.39 -0.90 -1.37", "In 3.73 3.71 -0.40", "O -0.01 -4.02 -0.94", "O 5.67 3.09 0.13", "In -1.95 0.66 -0.69", "In -0.06 4.02 -0.40", "O 7.30 -0.12 0.47", "O -1.92 -1.49 -1.38", "In 1.58 -5.55 -0.87", "O 3.45 -4.64 -0.90"]}}, "orbital_levels_from_the_vacuum_eV": {"about": "A thin slab's edges differ from a thick crystal's, and may be those of either face. An empty level within 1.2 eV of the vacuum is left out.", "r²SCAN+rVV10": {"clean_slab_over_the_whole_zone": {"highest_filled": -6.5, "lowest_empty": -5.09}, "free_adsorbate": {"highest_filled": -6.04, "lowest_empty": -1.29}, "with_the_adsorbate_on_the_mesh": {"highest_filled": -6.21, "lowest_empty": -4.75, "shares_of_those_on_the_adsorbate": [0.0, 0.02]}}, "HSE06": {"clean_slab_over_the_whole_zone": {"highest_filled": -7.18, "lowest_empty": -4.79}, "free_adsorbate": {"highest_filled": -6.61, "lowest_empty": -1.21}, "with_the_adsorbate_on_the_mesh": {"highest_filled": -6.91, "lowest_empty": -4.48, "shares_of_those_on_the_adsorbate": [0.0, 0.02]}}}, "notes_on_the_results": {"doubts": ["In the product from another start the highest filled level lies on the slab, and in HSE06 is 1.9 eV above that of the clean one, when both are counted from the vacuum on the slab's far side. That is close to the clean one's gap on the relaxations' mesh (2.4 eV), given that a transfer of charge also shifts the bands. So electrons have probably gone into the slab's conduction band. That energy may then depend more than usual on the coverage and the functional, and a self-trapped state, which could be lower, wasn't searched for."]}, "runs_below": "They are those on the slab with its adsorbate, and any that ran out of memory. The references' had like inputs, and are left out with their warnings. The first steps were stopped after six on purpose, which the DFT code can call a failure.", "run_times": ["relaxations with a learned potential, and not DFT (133 atoms): 27 s on one shared H100.", "search for poses with the learned potential PET-MAD-S 1.6.0 and D3 (133 atoms): 2,110 s on 16 vCPUs (Intel Xeon).", "r²SCAN+rVV10 first steps from several poses in the DFT code, 5 runs (133 atoms): 429 to 700 s each on 8 vCPUs (AMD EPYC).", "r²SCAN+rVV10 relaxation, 10 runs (133 atoms): 432 to 1,228 s each on 8 vCPUs (AMD EPYC, Intel Xeon).", "r²SCAN+rVV10 single point, 3 runs (133 atoms): 127 to 395 s each on 16 vCPUs (AMD EPYC, Intel Xeon).", "rev-vdW-DF2 and RPBE single points, 2 runs (133 atoms): 71 to 84 s each on 8 vCPUs (AMD EPYC).", "HSE06 single point, 2 runs (133 atoms): 16 to 18 s each on one H200.", "ωB97M-V single point, 2 runs (133 atoms): 29 to 30 s each on one H200.", "rev-vdW-DF2 single point (133 atoms): 84 s on 16 vCPUs (AMD EPYC).", "RPBE single point (133 atoms): 143 s on 16 vCPUs (Intel Xeon)."]}